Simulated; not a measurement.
{"formula": "YSc2In3Se6", "space_group": "C2/m", "property": "Seebeck coefficient against doping and temperature", "of": {"carriers": "holes"}, "method": {"name": "Boltzmann equation at a constant relaxation time, on HSE06's bands with spin–orbit coupling, as our own script fitted them to its levels and r²SCAN's", "program": "The DFT code and BoltzTraP2 26.3.1", "known_error": "In our tests on 16 doped crystals with gaps under 1 eV in r²SCAN, it missed 66 measured coefficients by 20 μV/K in the median, and nine in ten by under 70."}, "notes": ["BoltzTraP2 interpolated the bands from 427 k-points that symmetry leaves distinct, and misses further points near the edges by about 4 meV.", "Each mass is that of one parabolic band with as many holes and the same conductivity or Seebeck coefficient. Those are of the holes alone, and count the undoped crystal's own among them.", "The values without an axis are for grains of all orientations side by side. In so low a symmetry the axes are the conductivity's principal ones, which are found anew at each doping and temperature.", "While one sign of carrier conducts, the coefficient depends on how the relaxation time changes with energy, and not on its length. The second set of values has scattering in proportion to the density of states, which in doped crystals missed measurements by more, nearly always falling short, and sometimes had the wrong sign.", "The highest power factor is sought among the dopings of 10¹⁷ to 10²¹ per cm³ that give the coefficient the carriers' own sign, and leave the Fermi level within 0.5 eV of the gap.", "Doping only moves the Fermi level in the static crystal's bands, which is crude at 10²¹ per cm³. Phonon drag and polarons are left out, and whether the crystal can be so doped or so heated isn't calculated."], "caution": "Some of these results are doubtful; see the notes after them.", "structure": {"cell": {"a": 6.879, "b": 11.895, "c": 7.959, "beta": 106.67}, "sites": [["Y", "2a", 0, 0, 0], ["Sc", "4g", 0, 0.3332, 0], ["In", "2d", 0, 0.5, 0.5], ["In", "4h", 0, 0.1625, 0.5], ["Se", "4i", 0.2799, 0, 0.7994], ["Se", "8j", 0.2414, 0.1733, 0.2053]], "relaxed_in": "r²SCAN+rVV10", "starting_structure": "a calculated one from the Alexandria database"}, "values": {"seebeck_coefficient_microvolt_per_K": null}, "ground_state": {"method": "r²SCAN+rVV10", "program": "dft", "energy_above_hull_meV_per_atom": 40, "magnetic_order": "none"}, "notes_on_the_results": {"notes": ["The fit to HSE06's levels misses by more than our check allows. So the figures are only a guide, and aren't counted as this crystal's values.", "The bands are r²SCAN's, corrected by a fit to HSE06's own levels at 62 k-points. Near the edges the fit misses a point that is left out of it by about 51 meV, on average.", "The bands have a gap of 0.72 eV, against a gap of 0.44 eV in r²SCAN with spin–orbit coupling. HSE06 was made self-consistent on a thin k-mesh, which can widen a narrow gap by about 0.05 eV.", "Within 0.3 eV of their top, the valence bands have maxima at the zone-boundary point k = (0, 0, 0.5) (one valley). Here k is in the reciprocal axes of the conventional cell. Near the conduction band's bottom the fit misses one of HSE06's own levels by 123 meV. Valleys with a barrier of under 15 meV between them count as one.", "The undoped crystal's own electrons and holes change the coefficient by 10 μV/K or more up to 10¹⁸ per cm³ at 900 K, and the second set's often at heavier doping and lower temperature too. Those values hang on the gap, and on giving electrons and holes the same relaxation time.", "The undoped values hang on the gap, and the coefficient above all on the assumption that electrons and holes have the same relaxation time. At 600 K they hold only for a perfect crystal, since a real one's defects can outnumber so few carriers. At 300 K the gap is too wide for the sums to give them.", "A null Seebeck coefficient at one doping is where the Fermi level would lie over 0.5 eV beyond the gap, which wasn't calculated.", "The remaining notes are on the crystal's structure and ground state.", "In r²SCAN+rVV10, a gap as narrow as this crystal's is often half the real one, or less."]}, "run_times": {"this_property": ["r²SCAN single point (12 atoms, 30 k-points): 13 s on 4 vCPUs (AMD EPYC).", "r²SCAN single point (12 atoms, 160 k-points): 11 s on 16 vCPUs (AMD EPYC).", "r²SCAN single point with band energies, 2 runs (12 atoms, 84 k-points): 10 s (bands at 36 k-points) and 17 s (bands at 135 k-points) on 16 vCPUs (AMD EPYC).", "r²SCAN+SOC single point with band energies, 10 runs (12 atoms, 63 k-points): from 16 s (bands at 18 k-points) to 98 s (bands at 52 k-points) on 16 vCPUs, summing to 6.5 min.", "Gaussian-process model of a hybrid's correction to the bands, 5 runs: 2 to 4 s each on 4 vCPUs (AMD EPYC), summing to 14 s.", "HSE06+SOC single point with band energies, 8 runs (12 atoms, 18 k-points, light settings): from 74 s to 2.2 min (both of those: bands at 6 k-points) on 32 vCPUs (Intel Xeon), summing to 14 min.", "BoltzTraP2, band interpolation and Boltzmann transport (12 atoms, 8 bands, 427 irreducible k-points): 26 s on 4 vCPUs (AMD EPYC).", "BoltzTraP2, band interpolation and search for valleys (12 atoms, 8 bands, 427 irreducible k-points): 21 s on 4 vCPUs (AMD EPYC).", "Together these used 9.4 vCPU-hours."]}}